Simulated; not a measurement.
{"formula": "CaCuIn2", "space_group": "Cmcm", "property": "Seebeck coefficient against doping and temperature", "of": {"carriers": "holes"}, "method": {"name": "Boltzmann equation at a constant relaxation time, on HSE06's bands with spin–orbit coupling, as our own script fitted them to its levels and r²SCAN's", "program": "The DFT code and BoltzTraP2 26.3.1", "known_error": "In our tests on five undoped semimetals at 300 K, it had the wrong sign in two, and missed the measured coefficients by 8 to 79 μV/K, while it gave another, Fe₂VAl, a false gap of about 1 eV. In later tests with the DFT code on ScAs and WSi₂, whose bands overlap by over 1 eV, it had the right signs, and missed their small coefficients by up to 7 μV/K. Our only test on a doped crystal whose bands overlap by over 0.1 eV in r²SCAN was Cu₃SbSe₄, which is really a semiconductor, and there it missed measured coefficients by up to 370 μV/K."}, "notes": ["Each mass is that of one parabolic band with as many holes and the same conductivity or Seebeck coefficient. Those are of the holes alone, and count the undoped crystal's own among them. The Seebeck mass is null where no such band was found.", "The values without an axis are for grains of all orientations side by side.", "While one sign of carrier conducts, the coefficient depends on how the relaxation time changes with energy, and not on its length. The second set of values has scattering in proportion to the density of states, which in doped crystals missed measurements by more, nearly always falling short, and sometimes had the wrong sign. Among undoped semimetals it had the measured sign in CoSi, NbP, NbAs, TaAs and ScAs, but on r²SCAN's bands not in Fe₂VAl.", "Doping only moves the Fermi level in the static crystal's bands, which is crude at 10²¹ per cm³. Phonon drag and polarons are left out, and whether the crystal can be so doped or so heated isn't calculated."], "caution": "Some of these results are doubtful; see the notes after them.", "structure": {"cell": {"a": 4.432, "b": 10.74, "c": 7.431}, "sites": [["Ca", "4c", 0, 0.067, 0.25], ["Cu", "4c", 0, 0.7846, 0.25], ["In", "8f", 0, 0.3557, 0.0516]], "relaxed_in": "r²SCAN", "starting_structure": "a measured one from the Crystallography Open Database"}, "values": {"seebeck_coefficient_microvolt_per_K": null}, "ground_state": {"method": "r²SCAN", "program": "dft", "energy_above_hull_meV_per_atom": 39, "magnetic_order": "none"}, "notes_on_the_results": {"notes": ["The interpolation misses further points by about 24 meV, which is more than our check allows. So the figures are only a guide, and aren't counted as this crystal's values.", "The bands are r²SCAN's, corrected by a fit to HSE06's own levels at 54 k-points. Near the edges the fit misses a point that is left out of it by about 18 meV, on average.", "The bands have an overlap of 2.54 eV, against an overlap of 2.12 eV in r²SCAN with spin–orbit coupling. A narrow gap or an overlap can change much with the method, and these results with it. HSE06 was made self-consistent on a thin k-mesh, which can widen a narrow gap by about 0.05 eV.", "Within 0.3 eV of their top, the valence bands have maxima at a point near k = (0.08, 1, 0.15) (4 valleys) and at a point near k = (0, 0.4, 0) (2 valleys, 0.22 eV lower). Here k is in the reciprocal axes of the conventional cell. Valleys with a barrier of under 15 meV between them count as one.", "BoltzTraP2 interpolated the bands from 816 k-points that symmetry leaves distinct, and misses further points in and around the overlap by about 24 meV.", "If the real crystal has a gap, even HSE06 may leave it too narrow or closed, since the structure was relaxed without one, which can move the bonds that set it.", "The undoped crystal's own electrons and holes change the coefficient by 10 μV/K or more up to 10²¹ per cm³ at 300 K, up to 10²¹ at 600 K and up to 10²¹ at 900 K, and the second set's often at heavier doping and lower temperature too. Those values hang on the overlap, and on giving electrons and holes the same relaxation time.", "The undoped values hang on the overlap, and the coefficient above all on the assumption that electrons and holes have the same relaxation time.", "The highest power factor is sought among the dopings of 10¹⁷ to 10²¹ per cm³ that give the coefficient the carriers' own sign, and leave the Fermi level within 0.5 eV of the overlap. At 300, 600 and 900 K it is still rising at one of those limits. At 300, 600 and 900 K its coefficient is under 100 μV/K in size, so the carriers' own conduction of heat would leave a poor thermoelectric."]}, "run_times": {"this_property": ["r²SCAN+SOC single point with band energies, 14 runs (8 atoms, 288 k-points): from 17 s (bands at 5 k-points) to 38 s (bands at 87 k-points) on 16 vCPUs (AMD EPYC), summing to 6.8 min.", "Gaussian-process model of a hybrid's correction to the bands, 4 runs: 2 s each on 4 vCPUs (AMD EPYC), summing to 8 s.", "HSE06+SOC single point with band energies, 3 runs (8 atoms, 32 k-points, light settings): from 8.0 min (bands at 12 k-points) to 10 min (bands at 18 k-points) on 16 vCPUs (AMD EPYC), summing to 26 min.", "BoltzTraP2, band interpolation and Boltzmann transport (8 atoms, 12 bands, 816 irreducible k-points): 42 s on 4 vCPUs (AMD EPYC).", "BoltzTraP2, band interpolation and search for valleys (8 atoms, 12 bands, 816 irreducible k-points): 30 s on 4 vCPUs (AMD EPYC).", "Together these used 8.9 vCPU-hours."]}}